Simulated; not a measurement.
{"formula": "PuNi5", "space_group": "P6/mmm", "property": "surface energy and work function", "of": {"face": "(1 0 -1 1)", "terminations": ["Ni, with Ni at 0.48 Å and Ni at 0.95 Å beneath it as cut", "PuNi2, with Ni at 0.95 Å beneath it as cut"]}, "method": {"name": "r²SCAN on a slab", "program": "dft", "known_error": "In our r²SCAN tests on four faces of Fe and Ni, work functions were 0.25 to 1.0 eV too low, and Fe's mean surface energy matched measurement; other magnets' are untested."}, "notes": ["The slab was started in the crystal's magnetic order, and no other was tried at the face.", "Its f electrons can settle in other orbitals than the crystal's, which isn't checked directly. In our tests that moved a metal's surface energy by about 0.1 J/m², and made an oxide's far too high.", "The surface stress is rough: in our test on one face of a metal, it went from 0.8 to 1.9 N/m with the mesh and the thickness.", "The moments are sizes, for each element's outermost atoms, however deep those lie. Each is within a sphere whose radius is about 0.4 of its atom's shortest bond, so a change in that bond at the face changes the value by that alone.", "The cut breaks 32.2 Ni–Ni (2.41 to 2.80 Å) and 32.2 Pu–Ni (2.80 to 3.12 Å) bonds per nm², for the two new faces together.", "The slab's two sides differ, so its energy and stress are their means, and any pair of numbers is in the order of the terminations.", "The slab is bare and stoichiometric. A learned potential (PET-OMat) chose its cut and starting positions, from which r²SCAN relaxed it, with its middle held. A reconstruction may have been missed, and no other thickness was tried.", "The values leave out spin–orbit coupling.", "The remaining notes are on the crystal's structure and ground state.", "A partly filled 5f shell has several states in r²SCAN, and a calculation can end in one that is up to 0.1 eV per atom above the lowest, with another gap and another ranking of the magnetic orders. In our tests, r²SCAN's volumes for metals with moments on plutonium ran from 6% too small to 10% too large.", "The ground state's moments on plutonium are the spins alone, without the orbital moments that spin–orbit coupling brings. The real moments on plutonium, and their order, may be quite different, and in many such metals they vanish.", "DFT can miss strong correlation in the 5f bands of plutonium, so the real states at the Fermi level may be quite different.", "r²SCAN can give a metal moments that are too large, or that the real one lacks, and can choose the wrong order."], "caution": "Some of these results are doubtful; see the notes after them.", "values": {"mean_surface_energy_J_per_m2": 2.11, "work_function_eV": [4.29, 3.59], "mean_tensile_surface_stress_averaged_over_directions_N_per_m": 1.7, "outer_atoms_move_out_from_slab_middle_A": [{"Ni": -0.18}, {"Pu": -0.16, "Ni": -0.11}], "moment_within_spheres_of_topmost_atoms_μB": [{"Ni": 0.55, "Pu": 4.47}, {"Ni": 0.64, "Pu": 4.85}], "their_moment_within_spheres_in_the_crystal_μB": [{"Ni": 0.48, "Pu": 4.63}, {"Ni": 0.55, "Pu": 4.63}]}, "structure": {"cell": {"a": 4.858, "c": 3.911}, "sites": [["Pu", "1a", 0, 0, 0], ["Ni", "2c", "1/3", "2/3", 0], ["Ni", "3g", 0.5, 0, 0.5]], "relaxed_in": "r²SCAN", "starting_structure": "a measured one from the Crystallography Open Database", "slab": {"atoms": 24, "thickness_A": 11.5, "surface_cell": {"a": 4.86, "b": 6.24, "gamma": 67.1}}}, "ground_state": {"method": "r²SCAN", "program": "dft", "energy_above_hull_meV_per_atom": 0, "magnetic_order": "ferrimagnetic"}, "notes_on_the_results": {"notes": ["The final run lies 0.03 J/m² below the end of the relaxation, so it may be in another state of its spins or orbitals, in which the atoms weren't relaxed.", "The final run leaves forces of up to 0.12 eV/Å, so the moves are rough.", "Another cut of this face, which the learned potential puts about as low or lower, wasn't calculated to the end or failed a check."]}, "run_times": {"this_property": ["The learned potential PET-OMat, screening and relaxations of candidate slabs, 3 runs (at most 96 atoms): from 37 s (1 face) to 2.4 min (12 faces) on 16 vCPUs (Intel Xeon), summing to 3.7 min.", "r²SCAN relaxation in a fixed cell, 2 runs (18 atoms, spin-polarised, cell with vacuum): 2.6 min (64 k-points, 4 steps) and 25 min (80 k-points, 5 steps) on 16 vCPUs (Intel Xeon).", "r²SCAN relaxation in a fixed cell, 2 runs (spin-polarised, cell with vacuum, 6 steps): 67 min (24 atoms, 64 k-points) and 4.7 h (48 atoms, 24 k-points) on 32 vCPUs.", "r²SCAN single point, with its SCF unconverged, 2 runs (spin-polarised, cell with vacuum): 16 min (18 atoms, 168 k-points) and 26 min (24 atoms, 144 k-points) on 16 vCPUs.", "r²SCAN single point, with its SCF unconverged, 2 runs (48 atoms, 54 k-points, spin-polarised, cell with vacuum): 36 to 67 min each on 32 vCPUs (AMD EPYC).", "r²SCAN single point, 2 runs (spin-polarised, cell with vacuum): 53 min (24 atoms, 144 k-points) and 69 min (18 atoms, 168 k-points) on 32 vCPUs (Intel Xeon).", "r²SCAN single point, 2 runs (6 atoms, spin-polarised): 2.0 min (2,448 k-points) and 6.4 min (2,688 k-points) on 4 vCPUs (Intel Xeon).", "r²SCAN single point, 2 runs (spin-polarised): 2.5 min (6 atoms, 3,312 k-points) and 5.7 min (18 atoms, 144 k-points, cell with vacuum) on 16 vCPUs.", "r²SCAN relaxation in a fixed cell, with its SCF unconverged, 4 runs (spin-polarised, cell with vacuum): from 33 min (24 atoms, 64 k-points, 4 steps) to 2.0 h (48 atoms, 32 k-points) on 16 vCPUs, summing to 4.8 h.", "r²SCAN relaxation in a fixed cell, out of memory (48 atoms, 32 k-points, spin-polarised, cell with vacuum): 8 s on 32 vCPUs (AMD EPYC).", "r²SCAN single point, out of memory (48 atoms, 54 k-points, spin-polarised, cell with vacuum): 5 s on 32 vCPUs (AMD EPYC).", "Together these used 404 vCPU-hours.", "These runs were for 5 cuts of its faces together."]}}